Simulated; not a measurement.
{"formula": "Rb3LiCu2Br8", "space_group": "C2/m", "property": "Bader charges", "method": {"name": "r²SCAN+U+rVV10 (U = 3 eV on Cu), with Bader's analysis of the density", "program": "our DFT code", "known_error": "In our tests on over 100 crystals, our DFT code's and VASP's mean charges of an element differed by 0.01 e in the median, and by about 0.3 e at most, in perchlorates, where our DFT code's match a calculation with all the electrons."}, "notes": ["Sites are numbered by element in the order of the structure's list, and are given only where an element's atoms differ by 0.05 e or more.", "A Bader charge is not an oxidation state: in a salt it's usually smaller, and in an alloy it also counts how the atoms share the space.", "Our own script averages the atoms' charges, and gives any maximum of the density on a bond between two like atoms of a non-metal or metalloid to those atoms.", "The remaining notes are on the crystal's structure and ground state.", "In our tests on five chlorides and bromides, the gap in r²SCAN with a U was up to 1.5 eV too narrow.", "r²SCAN+U+rVV10 can choose the wrong magnetic order, or give one to a crystal that really has none."], "structure": {"cell": {"a": 12.757, "b": 7.28, "c": 9.454, "beta": 90.08}, "sites": [["Rb", "2a", 0, 0, 0], ["Rb", "4i", 0.3348, 0, 0.3816], ["Li", "2c", 0, 0, 0.5], ["Cu", "4i", 0.331, 0, 0.7979], ["Br", "4i", 0.1612, 0, 0.661], ["Br", "4i", 0.2907, 0, 0.0359], ["Br", "8j", 0.0756, 0.2552, 0.3052]], "relaxed_in": "r²SCAN+U+rVV10 (U = 3 eV on Cu)", "starting_structure": "a calculated one from the Alexandria database"}, "values": {"mean_charges_e": {"Rb": 0.87, "Li": 0.91, "Cu": 0.77, "Br": -0.63}, "charges_of_unlike_sites_e": {"Br1": -0.74, "Br2": -0.57, "Br3": -0.61}, "mean_basin_volumes_Å3": {"Rb": 29.3, "Li": 3.9, "Cu": 14.2, "Br": 39.3}}, "ground_state": {"method": "r²SCAN+U+rVV10", "program": "our DFT code", "energy_above_hull_meV_per_atom": 61, "magnetic_order": "antiferromagnetic"}, "notes_on_the_results": {"notes": ["The remaining notes are on the crystal's structure and ground state.", "The crystal's relaxation began in space group P-3m1 with 14 atoms in the primitive cell, and didn't keep that symmetry."]}, "run_times": {"this_property": ["Our DFT code, r²SCAN+U+rVV10 single point with Bader charges (28 atoms, 64 k-points, spin-polarised): 58 s on 16 vCPUs (AMD EPYC)."]}}